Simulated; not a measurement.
{"formula": "Sc2O3", "space_group": "Ia-3", "property": "a dopant's or impurity's charge states, levels and formation energy", "of": {"defect": "Gd on Sc's site", "site": ["Sc", "24d", 0.2859, 0, 0.25]}, "series": ["Guests on Sc's site in Sc2O3 (Ia-3)", "Gd on Sc's site in different crystals"], "results": {"r²SCAN": {"method": {"name": "r²SCAN supercell at one k-point, searched from several starting structures in PBEsol, corrected for its size, and set against HSE06's band edges, with the energies of the states that are stable or nearly so from a larger supercell of 160 atoms, with the 4f electrons of Gd held in the core, as many as Gd³⁺ has", "program": "VASP 6.6.1 for the supercells and the alignment of the band edges, and our DFT code for the host's permittivities, gap in HSE06 and competing phases, with our own scripts for the search, the relaxations and the size correction", "known_error": "As it's run here, against 16 measured levels of s and p elements on a site (12 in Si or Ge), this method was 0.09 eV off on average, or 7% of the gap (34% at worst), where guessing mid-gap is 31% off. That passed our mark. It gave no value for 2 more. The tests of the method as it's run here weren't blind: the calculation, and our rules for which values count, were refined after results on those cases had been seen, though nothing was fitted to them. Any level at which the 4f shell of Gd gains or loses an electron is missing, and so is any charge that needs one. Formation energies were checked only for 8 interstitial 3d metals in Si, and were 0.43 eV (16%) from measured ones on average, and mostly too low.", "formation_energies": "They are VASP's, all raised by 0.32 eV, which is our DFT code's difference from it on single points at a charge of 0, each with its own elements. That is because VASP's PAW files here are lighter. The codes' difference can change with the guest's valence and bonds, so at another charge most of that shift may not apply."}, "values": {"host_band_gap_in_HSE06_eV": 5.69, "stable_charges": [0], "further_charges_may_be_stable": true, "transition_levels": [], "formation_energy_with_fermi_level_at_valence_band_top_eV": {"0": 0.66}, "formation_energy_with_fermi_level_in_mid_gap_eV": 0.66, "growth_for_these_energies": {"favours_the_defect": "most", "chemical_potentials_from_elements_at_0_K_eV": {"Gd": -7.81, "Sc": -8.01}, "in_equilibrium_with": ["solid GdScO₃ from the Materials Project"]}}, "bader_charges": {"method": "Bader's partition of r²SCAN's density in our DFT code, on VASP's structures and spins, in units of e. They are usually much smaller than formal charges.", "by_the_cell's_charge": {"+2": {"guest": 2.14, "atom_that_it_replaces": 2.09, "nearest_neighbours": [{"element": "O", "count": 5, "mean_charge": -1.39, "in_the_perfect_crystal": -1.4}]}, "0": {"guest": 2.14, "atom_that_it_replaces": 2.09, "nearest_neighbours": [{"element": "O", "count": 6, "mean_charge": -1.4, "in_the_perfect_crystal": -1.4}]}}}, "second_code": {"method": "Our DFT code repeated the stable states in r²SCAN as single points on VASP's structures and spins, with its own PAW files and its own energies of the elements. It then searched each for a lower electronic state, with the spin free and the atoms held. The structures, the band edges, any change in a larger supercell and any hydrogen-like estimate are taken from the first calculation, so those aren't checked. For a localised carrier only the closed shell at its structure was repeated, since its energy is taken from that.", "formation_energy_from_the_elements_in_mid_gap": {"VASP_eV": 0.53, "dft_eV": 0.85, "difference_as_percent": 60.2}, "search_by_charge": {"+2": "It found no state more than 0.05 eV lower.", "0": "It found no state more than 0.05 eV lower."}}}, "HSE06": {"method": {"name": "HSE06 supercell at one k-point, with the atoms relaxed from where r²SCAN left them after a search in PBEsol, and corrected for its size, with r²SCAN's changes of energy in a larger supercell of 160 atoms, with the 4f electrons of Gd held in the core, as many as Gd³⁺ has", "program": "Our DFT code, after the semilocal runs in VASP 6.6.1, with our own scripts for the search, the relaxations and the size correction", "known_error": "As it's run here, against 18 measured levels of s and p elements on a site (13 in Si or Ge), this method was 0.08 eV off on average, or 9% of the gap (36% at worst), and mostly too high, where guessing mid-gap is 32% off. That passed our mark. The tests of the method as it's run here weren't blind: the calculation, and our rules for which values count, were refined after results on those cases had been seen, though nothing was fitted to them. Any level at which the 4f shell of Gd gains or loses an electron is missing, and so is any charge that needs one."}, "values": {"host_band_gap_eV": 5.71, "stable_charges": [0], "further_charges_may_be_stable": true, "transition_levels": []}}, "DD-RSH-CAM": {"method": {"name": "DD-RSH-CAM supercell at one k-point, with the atoms relaxed from where r²SCAN left them after a search in PBEsol, and corrected for its size, with r²SCAN's changes of energy in a larger supercell of 160 atoms, with the 4f electrons of Gd held in the core, as many as Gd³⁺ has", "program": "Our DFT code, after the semilocal runs in VASP 6.6.1, with our own scripts for the search, the relaxations and the size correction", "known_error": "As it's run here, against 16 measured levels of s and p elements on a site (13 in Si or Ge), this method was 0.10 eV off on average, or 10% of the gap (42% at worst), and mostly too high, where guessing mid-gap is 31% off. That passed our mark. It gave no value for 2 more. The tests of the method as it's run here weren't blind: the calculation, and our rules for which values count, were refined after results on those cases had been seen, though nothing was fitted to them. Any level at which the 4f shell of Gd gains or loses an electron is missing, and so is any charge that needs one."}, "values": {"host_band_gap_eV": 7.28, "stable_charges": [0], "further_charges_may_be_stable": true, "transition_levels": []}}}, "agreement": "The functionals r²SCAN, HSE06 and DD-RSH-CAM agree that this defect stays neutral, with no donor or acceptor level. Further charges may be stable in each. These results aren't independent: the hybrids start from r²SCAN's structures and spins, or from each other's, and try no other charge, and r²SCAN takes HSE06's band edges.", "formation_energy_from_the_elements_in_mid_gap": {"about": "The guest comes from its element at 0 K, and any atom that it replaces returns to its own, so no compound limits their chemical potentials. The Fermi level is in the middle of HSE06's gap, and each method has its own lowest charge there. The elements have r²SCAN's structures and magnetic orders in each method, but for weak moments and moves worth under 0.05 eV, and any change that r²SCAN found in a larger supercell is added in each. Unless it's noted otherwise, the r²SCAN and rev-vdW-DF2 values are VASP's, shifted by our DFT code's difference from it on single points in r²SCAN. The HSE06 value comes from the same code and supercells as its levels, with no dispersion forces. The rev-vdW-DF2 value comes from single points in VASP on r²SCAN's structures and spins, at each charge within 0.5 eV of the lowest in r²SCAN. HSE06's and rev-vdW-DF2's formation energies haven't been checked against measurements. HSE06's value rests on elemental Sc, and a hybrid is poorly suited to a metal with partly filled d bands. The shift of VASP's values is 0.32 eV upwards. The 4f electrons of Gd are held in the core, in the metal too, which may move all these values alike by some tenths of an eV.", "r²SCAN": {"program": "VASP, shifted towards our DFT code", "charge": 0, "energy_eV": 0.85}, "HSE06": {"program": "our DFT code", "charge": 0, "energy_eV": 0.97, "by_charge_with_fermi_level_at_valence_band_top_eV": {"0": 0.97}}, "rev-vdW-DF2": {"program": "VASP, shifted towards our DFT code", "charge": 0, "energy_eV": 0.9}, "agreement": {"on_the_sign": "they agree", "spread_eV": 0.12, "spread_as_percent_of_the_mean_size": 13}}, "explaining_quantities": {"about": "These are for the first supercell, and the charges that came out stable, except those whose energy is only an estimate. Each functional relaxes from the last one's structure, and stops once it's predicted to gain under 8 meV more (16 in r²SCAN, after its first step), so distances may be a few hundredths of an Å off its own minimum, or still the last one's. One k-point can split bonds that should be equal, by as much as 6% for a soft centre in a narrow gap, and so a splitting of that size doesn't show a real distortion. A guest's move off its site may be false too. Orbitals are Kohn–Sham ones at the supercell's one k-point, which misses the band edges, and count from that functional's own valence-band top with no correction for the cell's charge, so they aren't transition levels. The nearest atoms needn't all be bonded.", "host_band_edges_on_r²SCAN's_structure_with_the_mean_potentials_aligned": {"r²SCAN": {"valence_band_top_eV": 0.0, "conduction_band_bottom_eV": 4.45}, "HSE06": {"valence_band_top_eV": -0.68, "conduction_band_bottom_eV": 5.02}}, "host_static_permittivity_in_r²SCAN_principal_values": [15.6, 15.6, 15.6], "r²SCAN": {"moments_and_shares": "within VASP's atomic spheres", "nearest_atoms_of_the_replaced_atom_Å": {"O": [2.08, 2.08, 2.12, 2.12, 2.16, 2.16]}, "by_charge": {"+2": {"is_settled": false, "nearest_atoms_Å": {"O": [2.13, 2.18, 2.21, 2.22, 2.28, 2.74]}, "guest_off_its_site_Å": 0.04, "largest_move_of_a_host_atom_Å": 0.8, "the_cell's_moment_μB": 0, "highest_filled_orbital": {"eV": -0.04, "percent_on_the_guest": 1}, "lowest_empty_orbital": {"eV": 3.21, "percent_on_the_guest": 6}}, "+1": {"is_settled": false, "nearest_atoms_Å": {"O": [2.16, 2.18, 2.23, 2.23, 2.28, 2.38]}, "guest_off_its_site_Å": 0.04, "largest_move_of_a_host_atom_Å": 0.22, "percent_of_the_trapped_carrier_on_the_guest": 5}, "0": {"no_atom_moved_in_this_functional": true, "nearest_atoms_Å": {"O": [2.19, 2.19, 2.24, 2.24, 2.28, 2.28]}, "guest_off_its_site_Å": 0.04, "largest_move_of_a_host_atom_Å": 0.14, "the_cell's_moment_μB": 0, "highest_filled_orbital": {"eV": -0.06, "percent_on_the_guest": 1}, "lowest_empty_orbital": {"eV": 4.69, "percent_on_the_guest": 2}}}}, "HSE06": {"moments_and_shares": "Hirshfeld's and Voronoi's, in our DFT code", "nearest_atoms_of_the_replaced_atom_Å": {"O": [2.08, 2.08, 2.12, 2.12, 2.16, 2.16]}, "by_charge": {"+2": {"is_settled": false, "nearest_atoms_Å": {"O": [2.14, 2.19, 2.23, 2.24, 2.29, 2.77]}, "guest_off_its_site_Å": 0.05, "largest_move_of_a_host_atom_Å": 0.8, "the_cell's_moment_μB": 0, "highest_filled_orbital": {"eV": -0.05, "percent_on_the_guest": 0}, "lowest_empty_orbital": {"eV": 4.88, "percent_on_the_guest": 4}}, "0": {"nearest_atoms_Å": {"O": [2.21, 2.21, 2.25, 2.25, 2.29, 2.29]}, "guest_off_its_site_Å": 0.04, "largest_move_of_a_host_atom_Å": 0.16, "the_cell's_moment_μB": 0, "highest_filled_orbital": {"eV": -0.07, "percent_on_the_guest": 0}, "lowest_empty_orbital": {"eV": 5.96, "percent_on_the_guest": 2}}}}, "DD-RSH-CAM": {"moments_and_shares": "Hirshfeld's and Voronoi's, in our DFT code", "nearest_atoms_of_the_replaced_atom_Å": {"O": [2.08, 2.08, 2.12, 2.12, 2.15, 2.15]}, "by_charge": {"+2": {"is_settled": false, "nearest_atoms_Å": {"O": [2.13, 2.2, 2.23, 2.24, 2.28, 2.79]}, "guest_off_its_site_Å": 0.05, "largest_move_of_a_host_atom_Å": 0.82, "the_cell's_moment_μB": 0, "highest_filled_orbital": {"eV": -0.05, "percent_on_the_guest": 0}, "lowest_empty_orbital": {"eV": 6.61, "percent_on_the_guest": 4}}, "0": {"nearest_atoms_Å": {"O": [2.21, 2.21, 2.26, 2.26, 2.3, 2.29]}, "guest_off_its_site_Å": 0.04, "largest_move_of_a_host_atom_Å": 0.16, "the_cell's_moment_μB": 0, "highest_filled_orbital": {"eV": -0.07, "percent_on_the_guest": 0}, "lowest_empty_orbital": {"eV": 7.51, "percent_on_the_guest": 3}}}}}, "structure": {"host": {"relaxed_in": "r²SCAN", "relaxed_by": "our DFT code", "cell": {"a": 9.834}, "sites": [["Sc", "8a", 0, 0, 0], ["Sc", "24d", 0.2859, 0, 0.25], ["O", "48e", 0.0955, 0.1415, 0.6312]], "starting_structure": "a measured one from the Crystallography Open Database"}, "defect_in_r²SCAN": {"supercell_vectors_Å": [[0.0, 0.0, -9.834], [0.0, 9.834, 0.0], [9.834, 0.0, 0.0]], "the_16_nearest_atoms_from_the_guest_by_charge_Å": {"+2, not settled": [["O", -1.54, 0.99, 1.09], ["O", -1.49, -1.04, -1.19], ["O", 0.81, -1.32, 1.59], ["O", 0.82, 1.28, -1.61], ["O", 1.22, 1.49, 1.21], ["O", 1.53, -1.83, -1.35], ["Sc", -0.33, 2.15, 2.48], ["Sc", 2.17, 0.06, 2.49], ["Sc", 2.15, 2.5, -0.36], ["Sc", 2.16, -2.47, 0.57], ["Sc", 2.21, 0.08, -2.58], ["Sc", -0.45, -2.2, -2.62], ["O", 3.43, -0.9, 1.07], ["Sc", -2.8, 0.03, 2.46], ["O", 3.43, 0.98, -1.1], ["Sc", -2.78, 2.47, 0.34]], "+1, not settled": [["O", -1.56, -1.01, -1.11], ["O", -1.54, 1.02, 1.16], ["O", 0.82, 1.32, -1.6], ["O", 0.82, -1.31, 1.61], ["O", 1.23, -1.49, -1.22], ["O", 1.3, 1.57, 1.23], ["Sc", 2.17, -0.05, -2.49], ["Sc", -0.33, -2.16, -2.49], ["Sc", 2.16, 2.46, -0.46], ["Sc", 2.15, -2.5, 0.36], ["Sc", 2.19, -0.03, 2.53], ["Sc", -0.37, 2.16, 2.55], ["O", 3.43, 0.9, -1.07], ["O", 3.43, -0.97, 1.08], ["Sc", -2.81, -0.04, -2.47], ["Sc", -0.33, 2.82, -2.47]], "0": [["O", -1.58, -1.01, -1.14], ["O", -1.57, 1.02, 1.14], ["O", 0.82, 1.34, -1.6], ["O", 0.82, -1.33, 1.6], ["O", 1.23, 1.48, 1.23], ["O", 1.23, -1.48, -1.23], ["Sc", 2.16, -0.01, -2.48], ["Sc", 2.16, 0.02, 2.49], ["Sc", -0.33, -2.14, -2.5], ["Sc", 2.16, -2.48, 0.36], ["Sc", -0.33, 2.15, 2.5], ["Sc", 2.16, 2.48, -0.35], ["O", 3.43, 0.93, -1.06], ["O", 3.43, -0.93, 1.07], ["Sc", -2.81, -0.02, -2.49], ["Sc", -2.82, 0.03, 2.49]]}}}, "notes": {"on all the methods": ["Charges from +2 to −2 were calculated, in a supercell of 80 atoms whose images lie 9.8 Å apart. There, at one mean-value k-point, away from Γ, VASP relaxed 63 defect structures with PBEsol, and then, with r²SCAN, the best at each charge that the defect held. A relaxation stops, often at its first step in the second functional, once it is predicted to gain under 4 meV more in the first or 8 meV in the second (16 after its first step), and that gain is counted. One that runs out of steps may have up to 50 meV left. The size correction (after Kumagai and Oba) uses a static permittivity of 15.6. Of the structures in PBEsol, 16 began from random distortions on the reported site, at charges of +2 and 0, and eleven of these came to no usable end. Where PBEsol left other forms near the best there, the lowest few were relaxed in r²SCAN too. Last, one in PBEsol began from the best structure of a nearby charge. That stage, with its finds carried to nearby charges, lowered the first supercell's own state by 0.50 eV at +2. Each of two sites of Sc had its own search through the charges. The numbers here are for the site Sc2, on which the defect costs least in r²SCAN, to within 0.1 eV, in mid-gap.", "The 4f electrons of Gd are held in the core, so any band edge, level or trapping that they would bring is left out.", "The levels on the other site are only for information, and are from r²SCAN's energies in the first supercell, counted from HSE06's valence-band top. On Sc1 it costs 0.03 eV more in mid-gap, and has (+1/0) at 0.55 eV.", "An electron that might trap itself beside it wasn't sought.", "This Gd has no valence electron left to give once the defect's charge is 0, so at +2 the further holes are on the host's atoms.", "Only the nearest neighbours are listed, so longer bonds may be left out.", "An element's sites are numbered in the order in which the structure lists them.", "Every value leaves out spin–orbit coupling, which in r²SCAN hardly changes the host's gap.", "The host was relaxed with its symmetry kept. On a coarser k-mesh that both codes took, VASP's gap with the supercell's PAW files differs from our DFT code's in HSE06 by −0.010 eV (−0.2%), and in DD-RSH-CAM by +0.015 eV (+0.2%).", "DD-RSH-CAM's share of exact exchange comes from the electronic permittivity in r²SCAN, and wasn't made self-consistent. Fitted to the screening in the random-phase approximation on r²SCAN's bands, its inverse range is 1.45 Å⁻¹.", "The search can still miss a lower structure. In 91 settled defects of a random sample, twelve further random starting structures at each charge that they held lowered the least energy at some Fermi level by over 0.1 eV in 11, in r²SCAN's first supercell. The median of those falls was 0.4 eV (17% of the gap), and the largest 1.9 eV. Counting unstable charges too, 27 of 424 states fell by over 0.1 eV. This record's values include no such further random structures.", "To scale any error here, 0.1 eV is 1.8% of this crystal's gap in HSE06. The tests and other runs of ours that the methods' notes cite mostly used earlier builds of the programs."], "on r²SCAN": ["Aligned by the mean electrostatic potential, HSE06's valence-band top lies 0.68 eV below r²SCAN's, and its conduction-band bottom 0.57 eV above r²SCAN's, whose gap is 4.45 eV with the supercell's settings. Unless it is said below, a deep level stays put while those edges move, so its depth changes by that edge's shift.", "With r²SCAN, VASP also relaxed the states that are stable or nearly so in a larger supercell, of 160 atoms whose images lie 13.9 Å apart, and corrected them likewise. That changed their energies by +0.07 eV at +2, 0.00 eV at +1 with the hole trapped and 0.00 eV at 0. The results include those changes, while the structures and the relaxation that follows a capture are the first cell's. Any other charge takes the change of the nearest one that was repeated without a trapped carrier. Counting from the valence-band top, the first cell alone gave (+2/+1) unsettled at 0.32 eV; (+1/0) at 0.52 eV. Not all of that is settled.", "At a charge of 0, it has 6 O at 2.19 to 2.28 Å, where Sc had 6 O at 2.08 to 2.16 Å. At a charge of +2, it has 5 O at 2.13 to 2.28 Å, where Sc had 6 O at 2.08 to 2.16 Å (of which 1 O is now 2.74 Å away), and one O atom has moved 0.8 Å towards the defect's site, and two O have formed a bond of 1.51 Å. At a charge of +1 the defect has the localised hole. It is shared by two O, which close from 2.78 to 2.48 Å and hold 39% and 34% of its orbital.", "The following capture's numbers are only for information, and aren't settled, since the energy of one of its two charges isn't. At a charge of +1 the defect can capture an electron from the conduction-band bottom, which frees 5.17 eV. The atoms then move, by 1.7 amu^½ Å in mass-weighted distance, and give 1.06 eV to phonons, so the emission peaks at 4.10 eV. Of that relaxation, 0.29 eV is the correction for the cell's size, mostly for the ions' polarisation beyond it. The motion and its forces are only those within the cell. By the forces that set off that motion, the phonons' mean energy is 59 meV, and so the Huang–Rhys factor is 18. That makes the band 0.59 eV wide at half its height in the cold, and 0.65 eV at 300 K. The two states' parabolas cross 4.0 eV up, which is the classical barrier to capture without light. Any error in HSE06's gap passes into these energies.", "At a charge of +2, some of the holes are in a bond between the host's own O atoms. In r²SCAN the lowest such bond that we found in the perfect crystal, calculated likewise, has its own level (+2/0) 0.39 eV above the valence-band top. The defect's state in r²SCAN lies about as low as it would with such holes in such bonds far away, so they are taken as the host's, and that method counts no charge from +2 up. A hole traps itself beside it by 0.53 eV, and in the perfect crystal by 0.43 eV, so the defect hardly binds it, and the energy and levels at a charge of +1 aren't counted. Whether a charge more positive than 0 is stable isn't known, since that turns on an energy that this method can't give.", "These numbers aren't settled, and are only for information. With the Fermi level at the valence-band top, the formation energy came out at −0.11 eV at a charge of +2 and 0.13 eV at +1. A localised carrier's energy is from an orbital of the distorted cell without it, and moves with its band edge from r²SCAN to HSE06. Counted from the valence-band top, the runs put the level (+2/+1) at 0.24 eV and the level (+1/0) at 0.53 eV.", "O₂ is taken as no richer than at 1000 K and 1 bar, and all else is at 0 K.", "HSE06 often makes so wide a gap too narrow, by a few tenths of an eV or, in the widest, by over 2 eV, so levels may lie further from one edge or both than is given, and one just inside the true gap may be missed. The edges' error also passes into the formation energies of charged states, and of those with a shallow or localised carrier.", "The chemical potentials rest on energies at 0 K in r²SCAN, by our DFT code, of the elements, the host and any competing phases, each relaxed within its symmetry and searched for lower magnetic states in small cells. Those phases were picked from lists of known and predicted crystals by earlier calculations and learned potentials' estimates, so one may have been missed. Unmeasured cells that seem to be only the host with a little of the guest weren't counted.", "The formation energy depends only on the difference between the two chemical potentials, and other pairs may give the same.", "In our DFT code's runs too the 4f electrons of Gd were held in the core, which can put a potential that is counted from the metal some tenths of an eV off.", "Between the charges +2 and 0 this Gd's Bader charge changes by only 0.01 e, so the carriers that make that difference probably lie mostly on the host's atoms."], "on HSE06": ["Our DFT code then relaxed the perfect cell and three of the defect's structures in HSE06, on the same lattice. The perfect cell's atoms moved by up to 0.01 Å, which gained 0.01 eV, and the defect's structures were given the same moves beforehand. The valence-band top and the gap of 5.71 eV are HSE06's by our DFT code for the crystal's own cell, whose atoms were relaxed likewise, but on a k-mesh and with its symmetry kept. That widened the gap by 0.02 eV.", "The study in r²SCAN has these doubts. At a charge of +2, some of the holes are in a bond between the host's own O atoms. In r²SCAN the lowest such bond that we found in the perfect crystal, calculated likewise, has its own level (+2/0) 0.39 eV above the valence-band top. The defect's state in r²SCAN lies about as low as it would with such holes in such bonds far away, so they are taken as the host's, and that method counts no charge from +2 up. A hole traps itself beside it by 0.53 eV, and in the perfect crystal by 0.43 eV, so the defect hardly binds it, and the energy and levels at a charge of +1 aren't counted. Whether a charge more positive than 0 is stable isn't known, since that turns on an energy that this method can't give. The hybrid started only from its structures, so a level beside a charge of +1 isn't settled here either.", "At a charge of +2, some of the holes are in a bond between the host's own O atoms. In HSE06 the lowest such bond that we found in the perfect crystal, calculated likewise, has its own level (+2/0) 0.59 eV above the valence-band top. The defect's state in HSE06 lies about as low as it would with such holes in such bonds far away, so they are taken as the host's, and that method counts no charge from +2 up. Whether a charge more positive than 0 is stable isn't known.", "At each structure's end our DFT code searched for a lower electronic state, with the net spin free. The atoms were held in that search, so it can miss a state that is lower only once they have moved. For the states that count it found none more than 0.03 eV lower.", "With r²SCAN, VASP also relaxed the states that are stable or nearly so in a larger supercell, of 160 atoms whose images lie 13.9 Å apart, and corrected them likewise. That changed their energies by +0.07 eV at +2, 0.00 eV at +1 and 0.00 eV at 0. HSE06 wasn't run in that cell, and its energies at those charges are given the same changes. Any other charge takes the change of the nearest one that was repeated without a trapped carrier. Where its own hole is spread and not trapped, that state takes the change of the one without it.", "As the Fermi level rises through the gap, the defect's charge seems to go from +2 to 0. (+2/0) isn't settled, and came out 0.58 eV above the valence-band top and 5.13 eV below the conduction-band bottom. It takes more than one electron at once (negative U), and there the charge +1 lies 0.27 eV higher. No negative state was found to be stable in the gap.", "Counting from the valence-band top, the study from r²SCAN's energies, in HSE06's gap of 5.69 eV on r²SCAN's structure, has (+2/+1) unsettled at 0.24 eV; (+1/0) at 0.53 eV. That study's energy at a charge of +1 isn't plain r²SCAN's, whose self-interaction tends to spread a carrier. The trapped hole's energy is taken from its orbital, as calculated in the same structure without that carrier. Not all of that study's levels are settled.", "At a charge of 0, it has 6 O at 2.21 to 2.29 Å, where Sc had 6 O at 2.08 to 2.15 Å. At a charge of +2, it has 5 O at 2.14 to 2.29 Å, where Sc had 6 O at 2.08 to 2.15 Å (of which 1 O is now 2.77 Å away), and 2 O atoms have moved 0.6 to 0.8 Å off their sites, and two O have formed a bond of 1.49 Å.", "The defect's own relaxation in HSE06 gained 0.05 eV at +2, 0.03 eV at +1 and 0.01 eV at 0. With self-interaction taken out, the study in r²SCAN traps a hole 0.53 eV from the valence-band top, at a charge of +1. Methods can differ by half an eV or more on such a carrier, even on one structure.", "The following capture's numbers are only for information, and aren't settled, since one of its two states isn't counted as stable. At a charge of +2 the defect can capture an electron from the conduction-band bottom, which frees 4.86 eV. The atoms then move, by 3.3 amu^½ Å in mass-weighted distance, and give 3.83 eV to phonons, so the emission peaks at 1.03 eV. Of that relaxation, 0.26 eV is the correction for the cell's size, mostly for the ions' polarisation beyond it. The motion and its forces are only those within the cell. By the forces that set off that motion, the phonons' mean energy is 67 meV, and so the Huang–Rhys factor is 58. That makes the band 1.19 eV wide at half its height in the cold, and 1.28 eV at 300 K. The two states' parabolas cross 0.07 eV up, which is the classical barrier to capture without light. Any error in HSE06's gap passes into these energies. This capture is at the level (+2/+1), 0.85 eV above the valence-band top and 4.86 eV below the conduction-band bottom. That isn't among the levels above, since the state at a charge of +1 misses being stable by 0.27 eV where it comes nearest. In that state, with one unpaired electron and 84% of the atoms' spin on two O, it has 6 O at 2.17 to 2.41 Å, where Sc had 6 O at 2.08 to 2.15 Å.", "HSE06 often makes so wide a gap too narrow, by a few tenths of an eV or, in the widest, by over 2 eV, so levels may lie further from one edge or both than is given, and one just inside the true gap may be missed."], "on DD-RSH-CAM": ["Our DFT code then relaxed the perfect cell and three of the defect's structures in DD-RSH-CAM, on the same lattice. The perfect cell's atoms moved by up to 0.01 Å, which gained 0.05 eV, and the defect's structures were given the same moves beforehand. The valence-band top and the gap of 7.28 eV are DD-RSH-CAM's by our DFT code for the crystal's own cell, whose atoms were relaxed likewise, but on a k-mesh and with its symmetry kept. That widened the gap by 0.05 eV. DD-RSH-CAM's share of exact exchange falls from 100% at short range to 24% at long range, which is the inverse of the crystal's electronic permittivity, and is half way between at 0.3 Å.", "The study in r²SCAN has these doubts. At a charge of +2, some of the holes are in a bond between the host's own O atoms. In r²SCAN the lowest such bond that we found in the perfect crystal, calculated likewise, has its own level (+2/0) 0.39 eV above the valence-band top. The defect's state in r²SCAN lies about as low as it would with such holes in such bonds far away, so they are taken as the host's, and that method counts no charge from +2 up. A hole traps itself beside it by 0.53 eV, and in the perfect crystal by 0.43 eV, so the defect hardly binds it, and the energy and levels at a charge of +1 aren't counted. Whether a charge more positive than 0 is stable isn't known, since that turns on an energy that this method can't give. The hybrid started only from its structures, so a level beside a charge of +1 isn't settled here either.", "At a charge of +2, some of the holes are in a bond between the host's own O atoms. In DD-RSH-CAM the lowest such bond that we found in the perfect crystal, calculated likewise, has its own level (+2/0) 1.42 eV above the valence-band top. The defect's state in DD-RSH-CAM lies about as low as it would with such holes in such bonds far away, so they are taken as the host's, and that method counts no charge from +2 up. Whether a charge more positive than 0 is stable isn't known.", "At each structure's end our DFT code searched for a lower electronic state, with the net spin free. The atoms were held in that search, so it can miss a state that is lower only once they have moved. For the states that count it found none more than 0.03 eV lower.", "With r²SCAN, VASP also relaxed the states that are stable or nearly so in a larger supercell, of 160 atoms whose images lie 13.9 Å apart, and corrected them likewise. That changed their energies by +0.07 eV at +2, 0.00 eV at +1 and 0.00 eV at 0. DD-RSH-CAM wasn't run in that cell, and its energies at those charges are given the same changes. Any other charge takes the change of the nearest one that was repeated without a trapped carrier. Where its own hole is spread and not trapped, that state takes the change of the one without it.", "As the Fermi level rises through the gap, the defect's charge seems to go from +2 to 0. (+2/0) isn't settled, and came out 1.42 eV above the valence-band top and 5.85 eV below the conduction-band bottom. It takes more than one electron at once (negative U), and there the charge +1 lies 0.18 eV higher. No negative state was found to be stable in the gap.", "Counting from the valence-band top, the study from r²SCAN's energies, in HSE06's gap of 5.7 eV, has (+2/+1) unsettled at 0.24 eV; (+1/0) at 0.53 eV. That puts (+1/0) 5.17 eV below HSE06's conduction-band bottom. That study's energy at a charge of +1 isn't plain r²SCAN's, whose self-interaction tends to spread a carrier. The trapped hole's energy is taken from its orbital, as calculated in the same structure without that carrier. Not all of that study's levels are settled.", "At a charge of 0, it has 6 O at 2.21 to 2.30 Å, where Sc had 6 O at 2.08 to 2.15 Å. At a charge of +2, it has 5 O at 2.13 to 2.28 Å, where Sc had 6 O at 2.08 to 2.15 Å (of which 1 O is now 2.79 Å away), and 2 O atoms have moved 0.6 to 0.8 Å off their sites, and two O have formed a bond of 1.46 Å.", "The defect's own relaxation in DD-RSH-CAM gained 0.11 eV at +2, 0.13 eV at +1 and 0.02 eV at 0. With self-interaction taken out, the study in r²SCAN traps a hole 0.53 eV from the valence-band top, at a charge of +1. Methods can differ by half an eV or more on such a carrier, even on one structure.", "The following capture's numbers are only for information, and aren't settled, since one of its two states isn't counted as stable. At a charge of +2 the defect can capture an electron from the conduction-band bottom, which frees 5.67 eV. The atoms then move, by 3.6 amu^½ Å in mass-weighted distance, and give 4.37 eV to phonons, so the emission peaks at 1.30 eV. Of that relaxation, 0.27 eV is the correction for the cell's size, mostly for the ions' polarisation beyond it. The motion and its forces are only those within the cell. By the forces that set off that motion, the phonons' mean energy is 60 meV, and so the Huang–Rhys factor is 73. That makes the band 1.21 eV wide at half its height in the cold, and 1.33 eV at 300 K. The two states' parabolas cross 0.10 eV up, which is the classical barrier to capture without light. Any error in DD-RSH-CAM's gap passes into these energies. This capture is at the level (+2/+1), 1.61 eV above the valence-band top and 5.67 eV below the conduction-band bottom. That isn't among the levels above, since the state at a charge of +1 misses being stable by 0.18 eV where it comes nearest. In that state, with one unpaired electron and 75% of the atoms' spin on one O, it has 6 O at 2.20 to 2.34 Å, where Sc had 6 O at 2.08 to 2.15 Å.", "In our tests on oxides of Zn, Cd or main-group metals, DD-RSH-CAM's gap was usually wider than the measured one, in nine of them by 0.7 eV on average. So this gap may be too wide, and levels may lie nearer one edge or both than is given."]}, "run_times": ["HSE06 single point, with a search for lower states, in our DFT code (80 atoms): 18 s on one H200.", "HSE06 relaxation, with a search for lower states, in our DFT code (80 atoms): 15 s on one H200.", "HSE06 band edges of the host in our DFT code (40 atoms): 44 s on 16 vCPUs (AMD EPYC).", "HSE06 relaxation of the host's own cell in our DFT code (40 atoms): 368 s on 8 vCPUs (Intel Xeon).", "HSE06 band edges of the host in our DFT code (40 atoms): 79 s on 8 vCPUs (AMD EPYC).", "HSE06 relaxation, with a search for lower states, in our DFT code, 4 runs (80 atoms): 960 to 1,472 s each on 8 vCPUs (AMD EPYC, Intel Xeon).", "DD-RSH-CAM single point, with a search for lower states, in our DFT code, 2 runs (80 atoms): 509 to 833 s each on 8 vCPUs (AMD EPYC).", "DD-RSH-CAM relaxation, with a search for lower states, in our DFT code, 5 runs (80 atoms): 453 to 2,866 s each on 8 vCPUs (AMD EPYC, Intel Xeon).", "DD-RSH-CAM band edges of the host in our DFT code, 2 runs (40 atoms): 67 to 193 s each on 16 vCPUs (AMD EPYC, Intel Xeon).", "DD-RSH-CAM relaxation of the host's own cell in our DFT code (40 atoms): 847 s on 8 vCPUs (Intel Xeon).", "HSE06 single point, with a search for lower states, in our DFT code (80 atoms): 503 s on 8 vCPUs (AMD EPYC).", "HSE06 single point of a reference in our DFT code, 2 runs (2 atoms): 27 to 34 s each on 8 vCPUs (AMD EPYC).", "r²SCAN single point, with a search for lower states, in our DFT code, 4 runs (80 atoms): 47 to 138 s each on 8 vCPUs (AMD EPYC, Intel Xeon).", "r²SCAN single point of a reference in our DFT code, 2 runs (2 atoms): 6 to 11 s each on 8 vCPUs (AMD EPYC)."]}